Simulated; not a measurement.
{"formula": "CeSe2Br2", "space_group": "P-1", "property": "orbital make-up of the electronic states", "method": {"name": "r²SCAN+rVV10, with Löwdin's projections of the states", "program": "our DFT code", "known_error": "In our tests on 61 crystals, our DFT code and VASP agreed within 0.05 eV on a centre and 1 point on a share nine times in ten, but another choice of orbitals often changes a share by 10 to 60% of itself, and typically moves a centre by 0.1 eV, or by 0.3 for an early metal's d and 0.7 for a metal's p."}, "notes": ["Our DFT code projects the states on free atoms' orbitals, made orthogonal by Löwdin's method, and our own script averages over energy, so counts and shares are approximate.", "A shell's centre is the mean energy of the middle 80% of its filled states, over all its element's atoms, and its marks are the means around their 10% and 90% points. Its count includes its share of the bonds, so a formally empty shell has one too.", "Energies are from the valence-band top, and states are counted down to −12 eV, or −17 for Ce 5d, Se 4p and Br 4p. A shell may have gaps between its marks, so its centre is a mean and needn't be a level. Weight in a distant band can pull a mark far out, and the centre too.", "The shares of the highest filled and the lowest empty state are means over any states that are degenerate with them. Those within 0.3 eV can differ, since a flatter band nearby can outweigh that state.", "The rest of the states lies in shells that aren't named, such as most elements' outer s, or in no orbital, as between the atoms. Most metals' empty p shells aren't projected on, so their neighbours' counts and shares take in part of that weight.", "The d shell of Ce is wide enough to take in part of the neighbours' states, so its weight in the filled states can be too high.", "These states are calculated without spin–orbit coupling, which would split Br 4p, Ce 4f and Se 4p.", "The remaining notes are on the crystal's structure and ground state.", "r²SCAN leaves the 4f electron of trivalent Ce at the Fermi level, which can make an insulator a metal. A partly filled 4f shell has several states in r²SCAN, and a calculation can end in one that is up to 0.1 eV per atom above the lowest."], "caution": "The crystal's structure or ground state is in some doubt; see the notes after the results.", "structure": {"cell": {"a": 7.153, "b": 7.531, "c": 7.468, "alpha": 65.73, "beta": 67.12, "gamma": 61.74}, "sites": [["Ce", "2i", 0.1468, 0.2022, 0.0023], ["Se", "2i", 0.0701, 0.5929, 0.6708], ["Se", "2i", 0.2473, 0.464, 0.1258], ["Br", "2i", 0.1872, 0.9798, 0.7454], ["Br", "2i", 0.4108, 0.8314, 0.2552]], "relaxed_in": "r²SCAN+rVV10", "starting_structure": "a calculated one from the Alexandria database"}, "values": {"filled_shells": {"Ce 5d": {"electrons_per_atom": 2.1, "centre_eV": null, "lower_mark_eV": null, "upper_mark_eV": -0.8}, "Ce 4f": {"electrons_per_atom": 1.0, "centre_eV": -0.92, "lower_mark_eV": -2.5, "upper_mark_eV": -0.1}, "Se 4p": {"electrons_per_atom": 4.1, "centre_eV": -2.31, "lower_mark_eV": -4.5, "upper_mark_eV": -0.4}, "Br 4p": {"electrons_per_atom": 5.3, "centre_eV": -2.54, "lower_mark_eV": -3.7, "upper_mark_eV": -1.6}}, "shares_within_0.3_eV_of_the_valence_band_top_percent": {"Se 4p": 59, "Ce 4f": 33, "Ce 5d": 5, "Br 4p": 3, "the rest": 1}, "shares_within_0.3_eV_of_the_conduction_band_bottom_percent": {"Ce 4f": 95, "Se 4p": 2, "Br 4p": 1, "Ce 5d": 1}, "shares_of_the_highest_filled_state_percent": {"Se 4p": 52, "Ce 4f": 40, "Br 4p": 4, "Ce 5d": 3, "the rest": 1}, "shares_of_the_lowest_empty_state_percent": {"Ce 4f": 98, "Ce 5d": 1}}, "ground_state": {"method": "r²SCAN+rVV10", "program": "our DFT code", "energy_above_hull_meV_per_atom": 66, "magnetic_order": "none"}, "notes_on_the_results": {"notes": ["Part of Ce 5d lies far down, among the s bands, which pull its lower mark down to −13.3 eV, and can pull its centre too, which comes out at −3.68 eV, so neither is given as a value.", "The remaining notes are on the crystal's structure and ground state.", "At its size, the gap in r²SCAN+rVV10 is typically 20 to 40% too narrow, by our tests, and can be under half the real one.", "Its Ce comes out tetravalent, with no moment, which is doubtful in a compound without N, O, F or Cl: in our tests Ce was trivalent in all 30 such compounds that had a gap and a measured structure, though most of their formulas ask for that. So the real crystal, if it exists, may have moments on Ce, and then a narrower gap or none, whatever the method's usual error."]}, "run_times": {"this_property": ["Our DFT code, r²SCAN+rVV10 single point with density of states (10 atoms, 5×5×5 k-mesh, 9×9×9 k-mesh for the density of states): 1.8 min on 16 vCPUs (Intel Xeon)."]}}